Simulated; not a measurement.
{"formula": "La2CoRhO6", "space_group": "P2_1/c", "property": "magnetic ground state among collinear orders", "method": {"name": "r²SCAN+U (U = 2.3 eV on Co)", "program": "dft", "known_error": "On oxides and halides with a U in our tests, it told rightly whether a magnet has a net moment or is an antiferromagnet in 158 of 184, missed measured ordered moments by 0.3 μB on average, and gave an order to 10 of 11 that really have none. Its competing phases and elements may have used any of our builds. Put on one zero, their energies agreed within 0.13 meV per atom in nine of ten, but about one magnetic run in fifty ended in another state."}, "notes": ["The moments are spins alone, and a site's is that within a sphere whose radius is about 0.4 of its atom's shortest bond. That holds only a third to three quarters of a 4d or 5d ion's spin.", "A label such as O1 counts that element's sites, in the structure's order."], "caution": "Some of these results are doubtful; see the notes after them.", "structure": {"cell": {"a": 5.526, "b": 5.731, "c": 9.567, "beta": 124.93}, "sites": [["La", "4e", 0.2357, 0.0504, 0.7489], ["Co", "2a", 0, 0, 0], ["Rh", "2d", 0.5, 0, 0.5], ["O", "4e", 0.1632, 0.2029, 0.4548], ["O", "4e", 0.2616, 0.7078, 0.4581], ["O", "4e", 0.3345, 0.0224, 0.2534]], "relaxed_in": "r²SCAN+U (U = 2.3 eV on Co)", "starting_structure": "a calculated one from the Alexandria database"}, "values": {"magnetic_order": "ferromagnetic", "kind_of_order_is_decided_in_this_method": true, "net_moment_μB_per_formula_unit": 4.0, "magnetisation_T": 0.38, "site_moments_μB": {"Co": 2.61, "Rh": 0.54, "O1": 0.08, "O2": 0.08, "O3": 0.12}, "list_of_orders": [{"order": "parallel spins", "energy_meV_per_magnetic_atom": 0}, {"order": "spins opposed in none of the Co–Rh pairs at 3.92 Å, half at 3.98 Å and all of the Co–Co pairs at 5.53 Å", "energy_meV_per_magnetic_atom": 9.4}, {"order": "spins opposed in none of the Co–Rh pairs at 3.92 Å, half at 3.98 Å and none of the Co–Co pairs at 5.53 Å", "energy_meV_per_magnetic_atom": 9.8}, {"order": "Co opposed to Rh (spins opposed in all of the Co–Rh pairs at 3.92 Å, all at 3.98 Å and none of the Co–Co pairs at 5.53 Å) (0.4 μB on Rh)", "energy_meV_per_magnetic_atom": 37}]}, "ground_state": {"method": "r²SCAN+U", "program": "dft", "energy_above_hull_meV_per_atom": 0}, "notes_on_the_results": {"notes": ["By their coarse meshes of k-points, the list's energies can be several meV off.", "The pairs that O bridges at over 140° are Co–O–Rh at 3.92 Å (153°) and 3.98 Å (152°).", "This is the lowest state found from 19 collinear starts. The list's distances and energies, per Co or Rh atom, are from rougher runs with fewer k-points, on the structure relaxed from parallel spins. With the two compared states relaxed and with the full k-points, the best other state of short period (spins opposed in all of the Co–Rh pairs at 3.92 Å, none at 3.98 Å and none of Co–Co at 5.53 Å) lies 10.5 meV per Co or Rh atom higher. An order that turns over less often, as with two layers up and two down, or unevenly, as with one spin in four, lies closer to parallel spins, at +9.4 meV per Co or Rh atom in the rougher runs, but isn't counted as the best other state. At least one more order whose period is longer than the shortest in its direction lies closer too, and isn't counted either. The list leaves out further states, from +11.5 up.", "The electrons with a U may settle in several states, and this is the lowest that a search found in this cell.", "The crystal has moments on Rh, which has no U, and in our tests on such compounds so narrow a gap in r²SCAN+U was typically a seventh of HSE06's.", "The ground state leaves out spin–orbit coupling, which is strong on Rh, and can change or remove the moments, and with them the order and any gap."]}}